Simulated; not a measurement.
{"formula": "Sr2Ca5Sn3N2", "space_group": "Cmmm", "property": "optical response and colour of a metal", "method": {"name": "r²SCAN", "program": "dft", "known_error": "In our tests on 21 metals, its reflectance near 633 nm missed the measured one by 4 percentage points in the median, but by 19 to 28 in copper, TiN and AuAl₂, and in an earlier test by 38 in VN."}, "notes": ["The spectrum is that of independent particles, without local fields or spin–orbit coupling. The free electrons' damping isn't calculated, but taken as 0.1 eV. The transitions between bands are smeared by 0.1 eV, and their lifetimes, which would smooth peaks and dips, are left out.", "A reflectance is a flat surface's at normal incidence, and the colour is that of its mirror reflection in daylight. They and ε are means over polarisations. The film is free-standing and has that mean ε, and the sunlight is AM1.5G. The sphere is far smaller than the wavelength, and a value for a range is a mean over photon energy. The dip is the lowest clear local minimum from 390 to 750 nm, and its place is only rough.", "The lowest plasmon is taken as the first energy at which ε₁ rises through zero with an ε₂ under 2, or under 5 if that zero is sharp. The strongest peak of energy loss can lie far higher."], "values": {"unscreened_plasma_energy_of_free_electrons_eV": 1.81, "least_unscreened_plasma_energy_over_polarisations_eV": 0.56, "polarisation_of_plasmon_and_onset": "along a", "lowest_plasmon_eV": 7.47, "interband_onset_eV": null, "reflectance_percent": {"450 nm": 37, "550 nm": 37, "633 nm": 36, "650 nm": 36}, "permittivity_at_633_nm": {"ε1": 7.4, "ε2": 10}, "dip_in_reflectance": {"wavelength_nm": 700, "reflectance_percent": 35}, "interband_ε2": {"0.5 eV": 11, "0.75 eV": 6.0, "1 eV": 5.1, "1.25 eV": 9.2, "1.5 eV": 16, "2 eV": 9.9, "3 eV": 11, "5 eV": 5.6}, "colour_CIELAB": {"L*": 67, "a*": -1, "b*": -1, "C*": 2}, "sunlight_absorbed_by_an_opaque_piece_percent": 62, "daylight_through_a_10_nm_film_percent": 39, "width_of_hyperbolic_range_eV": 0.0, "absorption_of_a_small_sphere_in_water_um2_per_um3": {"400 to 700 nm": 13, "700 to 1350 nm": 4.6}, "mean_interband_ε2_from_800_to_2500_nm": 8.6}, "structure": {"cell": {"a": 5.13, "b": 24.237, "c": 4.954}, "sites": [["Sr", "4i", 0, 0.401, 0], ["Ca", "2a", 0, 0, 0], ["Ca", "4i", 0, 0.1981, 0], ["Ca", "4j", 0, 0.0947, 0.5], ["Sn", "2c", 0.5, 0, 0.5], ["Sn", "4j", 0, 0.2891, 0.5], ["N", "4i", 0, 0.1041, 0]], "relaxed_in": "r²SCAN", "starting_structure": "a calculated one from the Open Quantum Materials Database"}, "ground_state": {"method": "r²SCAN", "program": "dft", "energy_above_hull_meV_per_atom": 26, "magnetic_order": "none"}, "notes_on_the_results": {"notes": ["The free electrons' plasma energy is 1.81 eV (2.5 along a, 0.6 along b and 1.8 along c). The plasmon is given for light polarised along a, where the crystal conducts best. That polarisation's ε₁ first rises through zero at 0.65 eV, but with an ε₂ of 8.2 that is too damped to count as a plasmon. The lowest zero that is sharp, or has little loss, is the plasmon at 7.47 eV. By axis, the lowest plasmons are: 7.47 eV (a zero at 0.65 eV is too damped) along a, none under 8 eV (a zero at 3.35 eV is too damped) along b and none under 8 eV (a zero at 0.75 eV is too damped) along c.", "Up to 8 eV, the mean ε₂ of the transitions between bands has local peaks of 16 at 0.4 eV, 16 at 1.5 eV and 13 at 3.3 eV. For light polarised along a, the ε₂ of the transitions between bands is already over 1 at 0.3 eV, the lowest energy that is looked at, so no onset is given. A clear window, in which it stays under 1 just above the plasmon, is looked for only where the plasmon lies under 5 eV.", "At 633 nm, by axis, ε is 7.6 + 15i along a, 4.9 + 9.0i along b and 9.6 + 6.1i along c. Depending on the polarisation, it reflects 43% along a, 34% along b and 31% along c, a contrast of 12 points.", "The absorption of a small sphere of it in water has no strong, clear peak between 0.5 and 5 eV, but rises to 93 μm² per μm³ by 5 eV. The sphere's plasmon needs ε₁ near −3.5 and a small ε₂.", "From 3.22 eV to 4.43 eV, ε₁ is negative for one polarisation and positive for another, and that is the widest of several such stretches. But to count as hyperbolic it has to be larger in size than ε₂ in both, and no such range is 0.05 eV wide. Within that stretch it comes nearest at 3.47 eV, where ε is −5.9 + 12i along a, 2.1 + 7.9i along b and 5.6 + 11i along c."]}, "run_times": {"this_property": ["r²SCAN single point with independent-particle optics (12 atoms, 243 k-points, 182 bands, k·p interpolation between the k-points): 4.2 min on 4 vCPUs (Intel Xeon)."]}}